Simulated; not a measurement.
{"formula": "BaCuP2O7", "space_group": "P-1", "property": "infrared spectrum", "method": {"name": "r²SCAN, from the harmonic vibrations at Γ and the Born charges, with those charges from Berry phases, and with the electronic permittivity in HSE06", "program": "dft", "known_error": "In our tests of r²SCAN on 200 measured infrared and Raman lines of 41 crystals, half of the frequencies were within 1.6% and nine in ten within 7%, soft ones worst, but no intensity was compared with a measurement; none of those tests was on a magnet."}, "notes": ["In our tests HSE06's electronic permittivity was 5% below the measured one in MnO, and 7 to 25% below PBEsol+U's in four oxides.", "By symmetry, the optical modes are 33Ag, seen in Raman spectra alone; and 30Au, seen in infrared spectra alone.", "Only a few kinds of bond are examined in naming a mode's motion, so it may also stretch others.", "The lines are at their harmonic, transverse frequencies. Stability away from Γ wasn't calculated. Intensities are areas, averaged over directions and for a mole of the formula as it's written. A relative one has the largest as 100, and is null where symmetry forbids the line. Only the main shares of the kinetic energy are given.", "The remaining notes are on the crystal's structure and ground state.", "r²SCAN can choose the wrong magnetic order, or give one to a crystal that really has none."], "caution": "The crystal's structure or ground state is in some doubt; see the notes after the results.", "values": {"infrared_active_lines": 30, "strongest_line_cm-1": 1040, "its_intensity_km_per_mol": 1436, "total_intensity_km_per_mol": 6978, "highest_polar_longitudinal_frequency_cm-1": 1251, "lines": [{"frequency_cm-1": 60, "symmetry": "Ag", "relative_intensity": null, "raman_active": true, "kinetic_energy": "Ba 59%, O 21%"}, {"frequency_cm-1": 71, "symmetry": "Ag", "relative_intensity": null, "raman_active": true, "kinetic_energy": "Ba 64%, O 17%"}, {"frequency_cm-1": 71, "symmetry": "Au", "relative_intensity": 4, "raman_active": false, "kinetic_energy": "Ba 44%, O 34%"}, {"frequency_cm-1": 92, "symmetry": "Ag", "relative_intensity": null, "raman_active": true, "kinetic_energy": "Ba 44%, Cu 25%, O 21%"}, {"frequency_cm-1": 93, "symmetry": "Au", "relative_intensity": 4, "raman_active": false, "kinetic_energy": "Ba 54%, O 26%"}, {"frequency_cm-1": 104, "symmetry": "Ag", "relative_intensity": null, "raman_active": true, "kinetic_energy": "O 36%, Cu 31%, Ba 24%"}, {"frequency_cm-1": 117, "symmetry": "Ag", "relative_intensity": null, "raman_active": true, "kinetic_energy": "O 52%, Ba 25%, P 20%"}, {"frequency_cm-1": 119, "symmetry": "Ag", "relative_intensity": null, "raman_active": true, "kinetic_energy": "Ba 32%, Cu 30%, O 28%"}, {"frequency_cm-1": 119, "symmetry": "Au", "relative_intensity": 0, "raman_active": false, "kinetic_energy": "O 44%, Cu 28%, Ba 16%"}, {"frequency_cm-1": 132, "symmetry": "Ag", "relative_intensity": null, "raman_active": true, "kinetic_energy": "O 35%, Ba 29%, Cu 23%"}, {"frequency_cm-1": 135, "symmetry": "Au", "relative_intensity": 3, "raman_active": false, "kinetic_energy": "O 74%", "motion": "turns P₂O₇ groups"}, {"frequency_cm-1": 141, "symmetry": "Ag", "relative_intensity": null, "raman_active": true, "kinetic_energy": "O 79%", "motion": "bends P₂O₇ groups"}, {"frequency_cm-1": 146, "symmetry": "Au", "relative_intensity": 9, "raman_active": false, "kinetic_energy": "Ba 47%, O 38%"}, {"frequency_cm-1": 161, "symmetry": "Au", "relative_intensity": 3, "raman_active": false, "kinetic_energy": "O 73%", "motion": "bends P₂O₇ groups"}, {"frequency_cm-1": 166, "symmetry": "Au", "relative_intensity": 9, "raman_active": false, "kinetic_energy": "O 43%, Cu 39%"}, {"frequency_cm-1": 171, "symmetry": "Ag", "relative_intensity": null, "raman_active": true, "kinetic_energy": "O 77%", "motion": "turns P₂O₇ groups"}, {"frequency_cm-1": 182, "symmetry": "Ag", "relative_intensity": null, "raman_active": true, "kinetic_energy": "O 64%, P 24%"}, {"frequency_cm-1": 189, "symmetry": "Ag", "relative_intensity": null, "raman_active": true, "kinetic_energy": "O 62%, P 19%"}, {"frequency_cm-1": 208, "symmetry": "Au", "relative_intensity": 0, "raman_active": false, "kinetic_energy": "O 74%, P 22%", "motion": "turns P₂O₇ groups"}, {"frequency_cm-1": 232, "symmetry": "Ag", "relative_intensity": null, "raman_active": true, "kinetic_energy": "O 75%, Cu 20%", "motion": "bends P₂O₇ groups"}, {"frequency_cm-1": 232, "symmetry": "Au", "relative_intensity": 3, "raman_active": false, "kinetic_energy": "O 77%, Cu 20%", "motion": "bends P₂O₇ groups"}, {"frequency_cm-1": 256, "symmetry": "Au", "relative_intensity": 3, "raman_active": false, "kinetic_energy": "O 44%, Cu 39%, P 16%"}, {"frequency_cm-1": 261, "symmetry": "Ag", "relative_intensity": null, "raman_active": true, "kinetic_energy": "Cu 43%, O 42%, P 15%"}, {"frequency_cm-1": 276, "symmetry": "Ag", "relative_intensity": null, "raman_active": true, "kinetic_energy": "O 92%", "motion": "bends P₂O₇ groups"}, {"frequency_cm-1": 290, "symmetry": "Au", "relative_intensity": 1, "raman_active": false, "kinetic_energy": "O 88%", "motion": "bends P₂O₇ groups"}, {"frequency_cm-1": 306, "symmetry": "Au", "relative_intensity": 25, "raman_active": false, "kinetic_energy": "O 63%, Cu 35%"}, {"frequency_cm-1": 318, "symmetry": "Ag", "relative_intensity": null, "raman_active": true, "kinetic_energy": "O 63%, Cu 32%"}, {"frequency_cm-1": 344, "symmetry": "Au", "relative_intensity": 3, "raman_active": false, "kinetic_energy": "O 78%", "motion": "bends P₂O₇ groups"}, {"frequency_cm-1": 344, "symmetry": "Ag", "relative_intensity": null, "raman_active": true, "kinetic_energy": "O 83%", "motion": "bends P₂O₇ groups"}, {"frequency_cm-1": 353, "symmetry": "Ag", "relative_intensity": null, "raman_active": true, "kinetic_energy": "O 76%", "motion": "bends P₂O₇ groups"}, {"frequency_cm-1": 361, "symmetry": "Au", "relative_intensity": 0, "raman_active": false, "kinetic_energy": "O 80%, P 16%", "motion": "bends P₂O₇ groups"}, {"frequency_cm-1": 369, "symmetry": "Au", "relative_intensity": 0, "raman_active": false, "kinetic_energy": "O 91%", "motion": "bends P₂O₇ groups"}, {"frequency_cm-1": 375, "symmetry": "Ag", "relative_intensity": null, "raman_active": true, "kinetic_energy": "O 90%", "motion": "bends P₂O₇ groups"}, {"frequency_cm-1": 471, "symmetry": "Ag", "relative_intensity": null, "raman_active": true, "kinetic_energy": "O 82%, P 17%", "motion": "bends P₂O₇ groups"}, {"frequency_cm-1": 474, "symmetry": "Au", "relative_intensity": 3, "raman_active": false, "kinetic_energy": "O 85%", "motion": "bends P₂O₇ groups"}, {"frequency_cm-1": 490, "symmetry": "Au", "relative_intensity": 7, "raman_active": false, "kinetic_energy": "O 79%, P 20%", "motion": "bends P₂O₇ groups"}, {"frequency_cm-1": 492, "symmetry": "Ag", "relative_intensity": null, "raman_active": true, "kinetic_energy": "O 81%, P 19%", "motion": "bends P₂O₇ groups"}, {"frequency_cm-1": 495, "symmetry": "Au", "relative_intensity": 1, "raman_active": false, "kinetic_energy": "O 84%", "motion": "bends P₂O₇ groups"}, {"frequency_cm-1": 495, "symmetry": "Ag", "relative_intensity": null, "raman_active": true, "kinetic_energy": "O 84%", "motion": "bends P₂O₇ groups"}, {"frequency_cm-1": 514, "symmetry": "Ag", "relative_intensity": null, "raman_active": true, "kinetic_energy": "O 76%, P 24%", "motion": "bends P₂O₇ groups"}, {"frequency_cm-1": 521, "symmetry": "Au", "relative_intensity": 2, "raman_active": false, "kinetic_energy": "O 75%, P 25%", "motion": "bends P₂O₇ groups"}, {"frequency_cm-1": 556, "symmetry": "Au", "relative_intensity": 15, "raman_active": false, "kinetic_energy": "O 73%, P 25%", "motion": "bends P₂O₇ groups"}, {"frequency_cm-1": 568, "symmetry": "Ag", "relative_intensity": null, "raman_active": true, "kinetic_energy": "O 73%, P 24%", "motion": "bends P₂O₇ groups"}, {"frequency_cm-1": 572, "symmetry": "Au", "relative_intensity": 36, "raman_active": false, "kinetic_energy": "O 63%, P 30%", "motion": "bends P₂O₇ groups"}, {"frequency_cm-1": 579, "symmetry": "Ag", "relative_intensity": null, "raman_active": true, "kinetic_energy": "O 63%, P 31%", "motion": "bends P₂O₇ groups"}, {"frequency_cm-1": 624, "symmetry": "Ag", "relative_intensity": null, "raman_active": true, "kinetic_energy": "O 87%", "motion": "bends P₂O₇ groups"}, {"frequency_cm-1": 624, "symmetry": "Au", "relative_intensity": 0, "raman_active": false, "kinetic_energy": "O 86%", "motion": "bends P₂O₇ groups"}, {"frequency_cm-1": 762, "symmetry": "Au", "relative_intensity": 13, "raman_active": false, "kinetic_energy": "O 55%, P 45%", "motion": "stretches P–O symmetrically"}, {"frequency_cm-1": 779, "symmetry": "Ag", "relative_intensity": null, "raman_active": true, "kinetic_energy": "O 60%, P 40%", "motion": "stretches P–O symmetrically"}, {"frequency_cm-1": 897, "symmetry": "Au", "relative_intensity": 37, "raman_active": false, "kinetic_energy": "O 78%, P 22%", "motion": "stretches P–O antisymmetrically"}, {"frequency_cm-1": 898, "symmetry": "Ag", "relative_intensity": null, "raman_active": true, "kinetic_energy": "O 79%, P 21%", "motion": "stretches P–O antisymmetrically"}, {"frequency_cm-1": 965, "symmetry": "Au", "relative_intensity": 28, "raman_active": false, "kinetic_energy": "O 85%", "motion": "stretches P–O"}, {"frequency_cm-1": 968, "symmetry": "Ag", "relative_intensity": null, "raman_active": true, "kinetic_energy": "O 93%", "motion": "stretches P–O"}, {"frequency_cm-1": 990, "symmetry": "Au", "relative_intensity": 60, "raman_active": false, "kinetic_energy": "O 78%, P 22%", "motion": "stretches P–O"}, {"frequency_cm-1": 1012, "symmetry": "Ag", "relative_intensity": null, "raman_active": true, "kinetic_energy": "O 62%, P 38%", "motion": "stretches P–O antisymmetrically"}, {"frequency_cm-1": 1023, "symmetry": "Au", "relative_intensity": 5, "raman_active": false, "kinetic_energy": "O 61%, P 39%", "motion": "stretches P–O antisymmetrically"}, {"frequency_cm-1": 1027, "symmetry": "Ag", "relative_intensity": null, "raman_active": true, "kinetic_energy": "O 62%, P 38%", "motion": "stretches P–O antisymmetrically"}, {"frequency_cm-1": 1040, "symmetry": "Au", "relative_intensity": 100, "raman_active": false, "kinetic_energy": "O 67%, P 33%", "motion": "stretches P–O"}, {"frequency_cm-1": 1047, "symmetry": "Ag", "relative_intensity": null, "raman_active": true, "kinetic_energy": "O 71%, P 29%", "motion": "stretches P–O"}, {"frequency_cm-1": 1131, "symmetry": "Ag", "relative_intensity": null, "raman_active": true, "kinetic_energy": "O 58%, P 42%", "motion": "stretches P–O antisymmetrically"}, {"frequency_cm-1": 1136, "symmetry": "Au", "relative_intensity": 56, "raman_active": false, "kinetic_energy": "O 57%, P 43%", "motion": "stretches P–O antisymmetrically"}, {"frequency_cm-1": 1202, "symmetry": "Au", "relative_intensity": 54, "raman_active": false, "kinetic_energy": "O 58%, P 42%", "motion": "stretches P–O antisymmetrically"}, {"frequency_cm-1": 1214, "symmetry": "Ag", "relative_intensity": null, "raman_active": true, "kinetic_energy": "O 57%, P 43%", "motion": "stretches P–O antisymmetrically"}]}, "structure": {"cell": {"a": 5.225, "b": 7.424, "c": 7.598, "alpha": 103.07, "beta": 91.39, "gamma": 95.76}, "sites": [["Ba", "2i", 0.1943, 0.2764, 0.4267], ["Cu", "2i", 0.18, 0.1441, 0.9017], ["P", "2i", 0.2886, 0.6885, 0.902], ["P", "2i", 0.3108, 0.7662, 0.283], ["O", "2i", 0.0874, 0.888, 0.295], ["O", "2i", 0.0911, 0.8326, 0.9163], ["O", "2i", 0.2183, 0.5234, 0.75], ["O", "2i", 0.274, 0.6205, 0.0898], ["O", "2i", 0.2986, 0.6563, 0.4275], ["O", "2i", 0.4279, 0.1189, 0.711], ["O", "2i", 0.4365, 0.2191, 0.1012]], "relaxed_in": "r²SCAN", "starting_structure": "a measured one from the Crystallography Open Database"}, "ground_state": {"method": "r²SCAN", "program": "dft", "energy_above_hull_meV_per_atom": 0, "magnetic_order": "antiferromagnetic"}, "notes_on_the_results": {"notes": ["The Born charges, as means over directions and each element's atoms, are 2.84 for Ba, 2.01 for Cu, 3.51 for P and −1.69 for O. A line's dipole needn't follow from the mean Born charges, since their principal values run from 1.46 to 2.68 for Cu, from 2.73 to 4.27 for P and from −2.69 to −0.95 for O.", "The remaining notes are on the crystal's structure and ground state.", "Without a U, the gap in r²SCAN of a compound with moments on an open d shell can be several times too narrow."]}, "run_times": {"this_property": ["r²SCAN finite-difference Γ-point phonons with their ground state (44 atoms, 36 k-points, spin-polarised): 3.3 h on 16 vCPUs (AMD EPYC).", "r²SCAN single point with Berry-phase polarisation, 67 runs (44 atoms, 48 k-points, spin-polarised): 3.9 to 7.5 min each on 16 vCPUs, summing to 6.7 h.", "HSE06 single point (44 atoms, 8 k-points, spin-polarised): 63 s on 16 vCPUs (AMD EPYC).", "HSE06 DFPT permittivity and Born charges with their ground state (44 atoms, 8 k-points, spin-polarised): 32 min on 32 vCPUs (AMD EPYC).", "Together these used 178 vCPU-hours."]}}